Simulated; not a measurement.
{"property": "capture of carriers at a defect's level", "host": "wurtzite GaN", "formula": "GaN", "space_group": "P6_3mc", "defect": "Os on a site of Ga", "symbol": "Os_Ga", "level": "(+3/+2)", "series": ["Capture at the levels of Os_Ga in wurtzite GaN", "Capture at the (+3/+2) level of Os_Ga in wurtzite GaN, alone and with a neighbouring defect", "Capture at the (+3/+2) level of defects on a site of Ga in wurtzite GaN", "Capture at the (+3/+2) level of Os on a cation's site, in several hosts"], "method": "Every value is calculated by DFT, and not measured, in our plane-wave PAW DFT code. Each is under its method's name: the screened hybrid HSE06; DD-r²SCAN, which is r²SCAN with a share of 1/ε∞ = 0.184 of unscreened exact exchange; the middle-range hybrid HISS; or plain r²SCAN, whose gap is too narrow. The cell has 156 sites, on r²SCAN's lattice, with one mean-value k-point and smooth cutoffs centred on 480 eV (HSE06 and HISS) and 540 eV (DD-r²SCAN and r²SCAN). Each charge's start came from a search of many sites, shapes and spins in r²SCAN and HSE06. HSE06 relaxed those starts. To find two states that a downhill path joins, one charge's structure is then given the other charge and relaxed. Each method relaxed both states at those spins, and followed each along the line through the minima, with closed shells kept unpolarised. Lower electronic states were searched for at both minima's structures, and not at the other points. The points take a looser SCF tolerance than the default, which moved a test's energy by under 0.2 meV. Where the carrier leaves its orbital on the defect, the difference of the two curves is extended as a straight line. Levels have Kumagai and Oba's correction (Phys. Rev. B 89, 195205), and count from that method's own band edges. The ions beyond the cell are added, as a second vibration that a point charge displaces, to the relaxation energies, Huang–Rhys factors, light, barriers and cross-sections. Cross-sections follow Alkauskas, Yan and Van de Walle (Phys. Rev. B 90, 075202), on each method's anharmonic curves. All take HSE06's electron–phonon coupling with the bands within 26 meV of the edge, uncorrected for the cell's charge, and a point charge's Sommerfeld factor at HSE06's harmonic mean mass. That analysis is by our own code. There is no spin–orbit coupling, dispersion term, vibrational entropy or narrowing of the gap by vibrations.", "lab_check": {"result": "This kind missed most of the marks that were set before it was compared with measurements. Only its levels passed. The figures are HSE06's, mostly for Si, Ge and GaN, and no gate oxide or silicon nitride was checked.", "levels": "Passed in HSE06 and DD-r²SCAN, and missed in the other two. 55 of 57 were found, and missed by 0.13 eV on average (10% of the gap), and by up to 0.67. DD-r²SCAN's missed by 0.13, HISS's by 0.18 and r²SCAN's by 0.28. Differences within a host missed by 0.14 eV, which is 90% of their mean size, though those over 0.2 eV had the right sign in 93% of pairs. The only three in oxides (Ga₂O₃ and ZnO) were all about 0.4 eV too shallow (34 to 71% of their depth). HSE06's gaps of GaN and AlN are 8% too narrow, and the other hybrids' 5 to 16% too wide. Oxides' gaps may be further off.", "relaxation_energies": "Missed. 20 were too large by 0.17 eV on average (53% of the measured mean), as an offset and not a factor, and the other hybrids' were larger still. In GaN about 0.07 eV of that comes from how the measured ones are defined. Changes within a host were good to 28%, and those over 0.1 eV had the right sign in 96% of pairs. Ten phonon energies were 37% too low, largely as they leave out the ions beyond the cell.", "light": "Missed. All 16 energies were too low, by 0.45 eV on average (17%; DD-r²SCAN's missed by 12% and HISS's by 11%) and by up to 1.3 in ZnO, though changes over 0.2 eV within a host all had the right sign. Ten widths in GaN were within 11% on average, but their order was unreliable.", "cross_sections": "Missed badly. 30 of 44 got a value. The 16 that release under three times their relaxation energy were off by a median factor of 10, and by up to 10⁵. The other 14 were off by a median factor of about 6,000, and by up to 10¹⁰ or more, nearly all too low, as were all 7 at attractive centres.", "barriers": "Missed. The cross-sections' own had a value for only 11, which missed by 0.02 eV on average, or as much as their size. Of the 16 classical barriers on the curves, 8 were under 0.1 eV, and the rest were 0.12 to 2.3 eV. So a high barrier or a small cross-section here doesn't show that the real capture is slow."}, "known_error": "A random sample, of 69 levels of 25 defects, was repeated in HSE06 in a cell about twice as large, at one k-point. In gaps over 2 eV the levels moved by 0.3% of the gap on average, the relaxation energies by 1.5% of their mean and the barriers by 5% of theirs. In narrower gaps those were 1.3%, 7% and 27%, the last mostly in a few cases. Cross-sections typically moved under twofold, but at worst by over 10⁵ (in Ge). By the later, fuller set of those repeats, about one in nine distances between the minima, and one in seven Huang–Rhys factors, moved by 10% or more. Searching 26 crossings in all coordinates changed their barriers by about 20% of their mean, and lowered 5 by over 0.1 eV. In a small cell, VASP's HSE06 repeated 172 sums of the two relaxation energies to 0.3% of their mean in the wider gaps, and to 0.5% in the narrower. In one more it ended in another electronic state, and was 55% higher. A barrier that rests on an extended curve is rough. Searching 47 defects again, with three times the random moves, found a state that was over 0.1 eV lower at 5 of their 154 stable charges (3%), all in oxides.", "definitions": "Q is the mass-weighted distance along the straight line from the higher charge's minimum (x = 0) to the lower's (x = 1). A charge's relaxation energy is its energy at the other's structure above its own minimum. Its phonon energy is from the cell's curvature along Q about that minimum, and its Huang–Rhys factor counts the phonons in its relaxation. A barrier on the curves is the least classical energy at which the two states meet, with the carrier at its band's edge. Tunnelling or a crossing off the line can make a real activation energy far lower, and a repulsive centre's field adds to it. Marcus's is (released − λ)²/4λ, for the mean relaxation energy λ, where the two are within twofold. A capture is inverted if it releases more than the final charge's relaxation energy. Light's energies are vertical ones, between the level and that band's edge. They're given where they lie in the gap and both charges keep the carrier on the defect, and don't show that it glows. A width is at half height, for a Gaussian. It takes one vibration along the line for all those in the cell, and so is narrower than they would give wherever soft and stiff ones both take part. A cross-section is for direct capture by many phonons alone, into one final structure, and is the coefficient over √(3kT/m), with the density-of-states mass. It leaves out capture through excited or hydrogen-like states, other vibrations, Auger capture and light, so a real one can be far larger. The carrier is taken to be in its band, though many oxides trap holes by themselves. A host's atom between the sites, with an empty site beside it, has sometimes just swung aside by about 1 Å, with its bonds whole. A small v is a vacancy.", "band_gap_eV": {"HSE06": 3.21, "DD-r²SCAN": 3.69, "HISS": 4.06, "r²SCAN": 2.36}, "level_above_valence_band_eV": {"HSE06": 0.39, "DD-r²SCAN": 0.65, "HISS": 0.57, "r²SCAN": 0.06}, "distance_between_the_minima_u½Å": {"HSE06": 1.73, "DD-r²SCAN": 1.73, "HISS": 1.77, "r²SCAN": 1.65}, "longest_move_of_an_atom_Å": {"HSE06": 0.08, "DD-r²SCAN": 0.08, "HISS": 0.08, "r²SCAN": 0.08}, "part_of_each_relaxation_energy_from_ions_beyond_the_cell_eV": 0.14, "states": [{"charge": 3, "net_spin_μB": 2, "structure_in_HSE06": "One Os lies on a 4-fold site of Ga, with 4 N at 1.86 to 1.88 Å.", "relaxation_energy_eV": {"HSE06": 0.55, "DD-r²SCAN": 0.57, "HISS": 0.63, "r²SCAN": 0.48}, "phonon_energy_meV": {"HSE06": 34, "DD-r²SCAN": 35, "HISS": 36, "r²SCAN": 32}, "Huang_Rhys_factor": {"HSE06": 13.0, "DD-r²SCAN": 14.0, "HISS": 15.0, "r²SCAN": 12.0}}, {"charge": 2, "net_spin_μB": 1, "structure_in_HSE06": "One Os lies on a 4-fold site of Ga, with 4 N at 1.88 to 1.96 Å.", "relaxation_energy_eV": {"HSE06": 0.54, "DD-r²SCAN": 0.55, "HISS": 0.62, "r²SCAN": 0.47}, "phonon_energy_meV": {"HSE06": 34, "DD-r²SCAN": 35, "HISS": 36, "r²SCAN": 32}, "Huang_Rhys_factor": {"HSE06": 13.0, "DD-r²SCAN": 13.0, "HISS": 15.0, "r²SCAN": 12.0}}], "electron_capture": {"reaction": "Os_Ga(+3) + e⁻ → Os_Ga(+2)", "centre": "attractive", "energy_released_eV": {"HSE06": 2.82, "DD-r²SCAN": 3.04, "HISS": 3.48, "r²SCAN": 2.3}, "barrier_rests_on_an_extended_curve_in": "HSE06, DD-r²SCAN, HISS and r²SCAN", "barrier_on_the_curves_eV": {"HSE06": "over 2.5", "DD-r²SCAN": "over 2.5", "HISS": "over 2.5"}, "Marcus's_barrier_eV": {"HSE06": 2.38, "DD-r²SCAN": "over 2.5", "HISS": "over 2.5", "r²SCAN": 1.76}, "emitted_light_eV": {"HSE06": 2.28, "DD-r²SCAN": 2.49, "HISS": 2.87, "r²SCAN": 1.83}, "its_width_at_0_K_eV": {"HSE06": 0.37, "DD-r²SCAN": 0.38, "HISS": 0.4, "r²SCAN": 0.35}, "absorbed_light_that_frees_the_carrier_eV": {"DD-r²SCAN": 3.61}, "doubts_on_the_cross_section": "In HSE06 the capture releases over three times its relaxation energy, where one vibration gives far too little, and other routes usually take over. An attractive centre often captures much faster through its hydrogen-like states.", "direct_multiphonon_cross_section_at_300_K_cm²": {"HSE06": "under 1e-24", "DD-r²SCAN": "under 1e-24", "HISS": "under 1e-24", "r²SCAN": "under 1e-24"}, "in_HSE06": {"coupling_eV_per_u½Å": 0.027, "coupling_taken_at": "Os_Ga(+2)", "Sommerfeld_factor_at_300_K": 22.0}}, "hole_capture": {"reaction": "Os_Ga(+2) + h⁺ → Os_Ga(+3)", "centre": "repulsive", "energy_released_eV": {"HSE06": 0.39, "DD-r²SCAN": 0.65, "HISS": 0.57, "r²SCAN": 0.06}, "barrier_on_the_curves_eV": {"HSE06": 0.01, "DD-r²SCAN": 0.0, "HISS": 0.0, "r²SCAN": 0.09}, "Marcus's_barrier_eV": {"HSE06": 0.01, "DD-r²SCAN": 0.0, "HISS": 0.0, "r²SCAN": 0.09}, "emitted_light_eV": {"DD-r²SCAN": 0.08}, "absorbed_light_that_frees_the_carrier_eV": {"HSE06": 0.93, "DD-r²SCAN": 1.2, "HISS": 1.19, "r²SCAN": 0.54}, "doubts_on_the_cross_section": "The coupling is that of one of several orbitals of nearly the same energy, so the carrier's own may differ. A point charge overstates the repulsion of so heavy or weakly screened a carrier.", "direct_multiphonon_cross_section_at_300_K_cm²": {"HSE06": 1e-20, "DD-r²SCAN": 1.7e-20, "HISS": 1.6e-20, "r²SCAN": 3.3e-22}, "its_range_among_the_hybrids_in_decades": 0.2, "in_HSE06": {"coupling_eV_per_u½Å": 0.0048, "coupling_taken_at": "Os_Ga(+3)", "Sommerfeld_factor_at_300_K": 7.2e-05, "coefficient_at_300_K_cm³_per_s": 1e-13, "cross_section_cm²": {"150 K": 6.2e-22, "450 K": 3.5e-20}, "its_activation_energy_near_300_K_eV": 0.09}}, "agreement_between_methods": {"the_level_lies": {"in the gap's lower half": "HSE06, DD-r²SCAN, HISS and r²SCAN"}, "the_lower_barrier_on_the_curves_is": {"the hole's": "HSE06, DD-r²SCAN, HISS and r²SCAN"}, "the_electron's_capture_is": {"inverted": "HSE06, DD-r²SCAN, HISS and r²SCAN"}, "the_hole's_capture_is": {"not inverted": "HSE06, HISS and r²SCAN", "inverted": "DD-r²SCAN"}, "range_of_λ_among_the_hybrids_as_percent_of_its_mean": 13}, "atoms_in_HSE06": {"orbital_that_takes_the_carrier": "By Löwdin's projections at x = 0.5 and one k-point, which can make like atoms differ, it has 53% on Os1 (mostly d), 8% on N4 (mostly p) and 7% on N2 (mostly p), and 2% on the half of the atoms that is furthest from the defect.", "bonds_and_near_distances_that_change_most_Å_from_+3_to_+2": ["N4–Os1 1.878 → 1.962", "Ga1–N2 2.093 → 2.011", "N4–Ga4 2.081 → 2.005", "N2–Os1 1.862 → 1.935", "N3–Ga2 2.073 → 2.016", "Ga3–N1 2.074 → 2.017"], "columns": "atom | place at x = 0, in Å from the defect's middle | move to x = 1, in Å | moments at x = 0 and 1, in μB | Bader charges likewise", "nearest_atoms": ["Os1 | 0.00 0.00 0.00 | 0.00 -0.06 -0.06 | 1.08 0.61 | 1.89 1.68", "N1 | 1.54 -0.89 -0.57 | 0.07 -0.01 -0.01 | 0.12 0.07 | -1.39 -1.44", "N2 | 0.00 1.77 -0.57 | 0.00 0.03 -0.03 | 0.12 0.03 | -1.39 -1.45", "N3 | -1.54 -0.88 -0.57 | -0.07 -0.01 -0.01 | 0.12 0.06 | -1.39 -1.44", "N4 | 0.00 0.00 1.88 | 0.00 0.01 0.03 | 0.15 0.05 | -1.38 -1.45", "Ga1 | 0.00 1.86 -2.66 | 0.00 0.01 0.06 | 0.02 0.00 | 1.69 1.69", "Ga2 | -3.27 0.05 0.08 | 0.01 0.00 0.00 | 0.02 0.00 | 1.69 1.69", "Ga3 | 3.27 0.05 0.07 | -0.01 0.00 0.00 | 0.02 0.00 | 1.69 1.69", "Ga4 | 0.00 1.93 2.66 | 0.00 -0.05 -0.03 | 0.02 0.00 | 1.69 1.69"]}, "curves_in_HSE06": {"columns": "x | Q in u½Å | the cell's energy in eV above its own minimum, of Os_Ga(+3) | of Os_Ga(+2). Brackets mark a point that the curve leaves out, as one charge's electrons are changing their state there or before it, and a dash one that wasn't obtained.", "points": ["-2.43 | -4.19 | 2.615 | –", "-1.80 | -3.11 | 1.410 | –", "-1.19 | -2.06 | 0.606 | –", "-0.58 | -1.00 | 0.142 | (0.940)", "0.00 | 0.00 | 0.000 | 0.396", "0.25 | 0.43 | 0.026 | 0.227", "0.50 | 0.86 | 0.102 | 0.101", "0.75 | 1.29 | 0.229 | 0.026", "1.00 | 1.73 | 0.406 | 0.000", "1.58 | 2.73 | 1.009 | 0.144", "2.19 | 3.78 | (1.798) | 0.605", "2.81 | 4.84 | – | 1.404", "3.45 | 5.95 | – | 2.603"]}, "host_crystal": {"primitive_cell_Å": ["3.1839 0.0000 0.0000", "-1.5920 2.7574 0.0000", "0.0000 0.0000 5.1846"], "supercell_matrix": [[3, -1, 1], [-2, -3, 2], [1, -2, -2]], "nearest_image_Å": 12.6, "means_over_directions_in_r²SCAN": {"optical_permittivity": 5.43, "static_permittivity": 9.95, "mean_longitudinal_optical_phonon_meV": 91}, "masses_of_one_band_and_valley_in_HSE06": {"electron": {"density_of_states": 0.2, "harmonic_mean": 0.2}, "hole": {"density_of_states": 1.4, "harmonic_mean": 0.51}}}, "run_times": ["HSE06 relaxation and search for lower electronic states in our DFT code, 3 runs (156 atoms): 21 to 54 s each on one H200.", "HSE06 in our DFT code: both charges' relaxations, the points of both curves, and the searches for lower electronic states (156 atoms): 261 s on one H200.", "HSE06 relaxation of the perfect supercell, and band edges in the primitive cell, in our DFT code (156 atoms): 19 s on one H200.", "HSE06 electron–phonon couplings with the band edges in our DFT code (156 atoms): 154 s on one H200.", "DD-r²SCAN in our DFT code: both charges' relaxations, the points of both curves, and the searches for lower electronic states (156 atoms): 300 s on one H200.", "DD-r²SCAN relaxation of the perfect supercell, and band edges in the primitive cell, in our DFT code (156 atoms): 14 s on one H200.", "HISS in our DFT code: both charges' relaxations, the points of both curves, and the searches for lower electronic states (156 atoms): 372 s on one H200.", "HISS relaxation of the perfect supercell, and band edges in the primitive cell, in our DFT code (156 atoms): 28 s on one H200.", "r²SCAN in our DFT code: both charges' relaxations, the points of both curves, and the searches for lower electronic states (156 atoms): 702 s on 32 vCPUs (AMD EPYC).", "r²SCAN relaxation of the perfect supercell, and band edges in the primitive cell, in our DFT code (156 atoms): 72 s on 32 vCPUs (Intel Xeon)."]}